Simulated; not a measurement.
{"fragment": "F", "formula": "F", "face": "Pt(111)", "about": "Part of a network of reactions for the thermal atomic layer deposition of Pt on itself. The slab was cut from the crystal at rev-vdW-DF2's lattice (a = 3.954 Å), and is 6.8 Å thick, with its lowest 50% of atoms held. In rev-vdW-DF2's tests of this slab with Cl, CO and an adatom, a finer k-mesh than the energies' moved an energy of adsorption by up to 0.02 eV (1.5%), a wider cell (where the site was the same) by 0.03 eV (1.7%), and more held layers by 0.04 eV (2.7%), where the percentages are of those energies' mean size.", "method": "Plane-wave PAW DFT. rev-vdW-DF2 made the structures and vibrations, from starts that learned potentials proposed, and r²SCAN+rVV10, optB88-vdW and RPBE are single points on those structures. optB88-vdW is close kin to rev-vdW-DF2, so their agreement shows little, and RPBE has no dispersion, so it binds large fragments too weakly. A star marks what is adsorbed. Each fragment is alone in its cell on a clean face, where a film that grows is crowded and rough. Energies are electronic, with no zero-point energy unless they say so. The slab is Pt76, with its lowest 38 atoms held, in a cell of 1.29 nm² by 22.5 Å, with a dipole correction. Its k-mesh is 2×2 shifted for structures and 3×3 shifted for energies, which are extrapolated from a Gaussian smearing of 0.2 eV. Each energy had a search for lower electronic states. rev-vdW-DF2's also tested for a magnet, and the other methods have spin only where it found one. Free molecules and solids were relaxed in rev-vdW-DF2 too, in cells and meshes of their own, and each method has one cutoff for them and the slab. Atoms count as bonded within 1.22 times the sum of their covalent radii plus 0.1 Å, and hollows of different stacking aren't told apart. Wavenumbers are with the slab held still, so by the reduced mass the stretch of a bond to one of its atoms is too low, by up to about half where that atom is much the lighter.", "search": "The learned potential PET-MAD relaxed 32 starts, which were made by docking it at random sites. Another learned potential relaxed 48 more starts. DFT relaxed 4 of the proposed structures.", "known_errors": ["Against 9 binding energies of H, O and small molecules on Ru, Rh and Ir, derived from measurements, the mean absolute error was 0.33 eV (29% of the mean size) in rev-vdW-DF2, 0.49 (43%) in r²SCAN+rVV10, 0.33 (29%) in optB88-vdW and 0.29 (25%) in RPBE. In rev-vdW-DF2, all of them were too strong. RPBE's error is mostly that of NH₃ and two alkanes, which it binds too weakly or not at all. In rev-vdW-DF2, 7 differences between them of over 0.2 eV (0.61 on average) were 25% off, and 100% had the right sign. So rev-vdW-DF2 missed our pass mark (0.2 eV and 25%, with differences under 50% off and 85% right in sign). Trends between faces are barely tested. No measured case had a halogen, a precursor or a large ligand, or was on Mo or a compound.", "A random 75 early fragments were searched again, about three times as hard and from another seed. In rev-vdW-DF2 that found a state over 0.1 eV lower (3% of a mean formation energy) in 6 of them, by at most 0.8 eV. The larger ones among them had had about 50 to 65 starts on PET-MAD, where later ones have 112."], "adsorption_energy_eV": {"reaction": "F(g) → F*", "unpaired_electrons_in_the_gas": 1, "rev-vdW-DF2": -3.12, "r²SCAN+rVV10": -3.01, "optB88-vdW": -3.08, "RPBE": -2.67, "range": "0.45 eV, 15% of their mean size (0.11 eV without RPBE)", "signs": "agree"}, "formation_energy_eV": {"reaction": "HF(g) → F* + 0.5 H2(g)", "rev-vdW-DF2": 0.77, "r²SCAN+rVV10": 0.66, "optB88-vdW": 0.72, "RPBE": 1.01, "range": "0.35 eV, 44% of their mean size (0.11 eV without RPBE)", "signs": "agree"}, "desorption": {"about": "Whole, by detailed balance with an ideal gas, assuming that every collision sticks with no barrier, on 15 sites a nm². It may react sooner. The adsorbate's atoms vibrate harmonically on a rigid slab, with imaginary modes and those under 50 cm⁻¹ raised to that, which understates the entropy of what is loosely bound.", "°C": [200, 300, 400], "rev-vdW-DF2_zero_point_change_on_adsorbing_eV": 0.04, "free_energy_of_adsorption_at_10_Pa_eV": {"rev-vdW-DF2": [-2.14, -1.94, -1.75], "r²SCAN+rVV10": [-2.04, -1.84, -1.64], "optB88-vdW": [-2.1, -1.9, -1.7], "RPBE": [-1.69, -1.49, -1.29]}, "log10_rate_constant_per_s": {"rev-vdW-DF2": [-18.6, -12.9, -8.9], "r²SCAN+rVV10": [-17.4, -11.9, -8.1], "optB88-vdW": [-18.1, -12.5, -8.6], "RPBE": [-13.8, -8.9, -5.5], "range": [4.8, 4.0, 3.4], "range_without_RPBE": [1.2, 1.0, 0.8]}}, "in_rev-vdW-DF2": {"bonded": "F to 1 Pt", "bonds_to_the_slab_Å": {"F1–Pt(s)": [1.97]}, "bader_charge_e": -0.55, "work_function_eV": {"clean": 5.95, "with_it": 6.28}, "d_band_centre_of_the_bonded_atoms_when_clean_eV": -2.18, "largest_move_of_a_slab_atom_Å": 0.06, "wavenumbers_cm-1": "87 87 479", "poses_and_their_eV_above_it_on_the_structures_mesh": [["F to 1 Pt", 0.0], ["F to 2 Pt", 0.17]], "structure_Å": "F1 0.00 0.00 2.03; Pt(s) -0.01 -0.02 0.06"}, "run_times": ["a search for a fragment's poses with the learned potential PET-MAD (77 atoms): 52 s on 16 vCPUs (Intel Xeon).", "relaxations with a learned potential, and not DFT (77 atoms): 3 s on one shared H100.", "rev-vdW-DF2 relaxation of a slab, 5 runs (76 to 77 atoms): 75 to 348 s each on 16 vCPUs (AMD EPYC, Intel Xeon).", "rev-vdW-DF2 single point on a slab, with a search for lower electronic states, 3 runs (76 to 77 atoms): 46 to 511 s each on 16 vCPUs (AMD EPYC, Intel Xeon).", "r²SCAN+rVV10 single point on a slab, with a search for lower electronic states, 2 runs (76 to 77 atoms): 208 to 494 s each on 16 vCPUs (AMD EPYC, Intel Xeon).", "optB88-vdW single point on a slab, with a search for lower electronic states, 2 runs (76 to 77 atoms): 71 to 88 s each on 16 vCPUs (AMD EPYC).", "RPBE single point on a slab, with a search for lower electronic states, 2 runs (76 to 77 atoms): 78 to 141 s each on 16 vCPUs (AMD EPYC, Intel Xeon).", "rev-vdW-DF2 force constants of an adsorbate by finite differences in the DFT code (77 atoms): 140 s on 16 vCPUs (Intel Xeon)."]}